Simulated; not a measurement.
{"formula": "RuRh5Ga6", "space_group": "Immm", "property": "plasma frequency and Fermi velocity", "method": {"name": "r²SCAN", "program": "The DFT code and BoltzTraP2 26.3.1", "known_error": "In our tests on 28 metals, its plasma frequencies missed the measured ones by 13% in the median and were mostly too high, most of all in the magnets Fe and FeSn, at 1.7 and 2.6 times the measured."}, "notes": ["BoltzTraP2 interpolated the bands from 1455 irreducible k-points. The sums over the Fermi surface are at 300 K, without spin–orbit coupling. The plasma frequency is Drude's, unscreened. All electrons are taken to have one mean free path λ, which isn't calculated. Correlations that make electrons heavier are left out."], "values": {"plasma_frequency_eV": 4.28, "rms_fermi_velocity_1e5_m_per_s": 7.25, "resistivity_times_mean_free_path_1e-16_ohm_m2": 22.5, "lowest_plasma_frequency_eV": 4.07, "highest_plasma_frequency_eV": 4.59, "resistivity_times_mean_free_path_along_best_axis_1e-16_ohm_m2": 20.3, "resistivity_times_mean_free_path_along_worst_axis_1e-16_ohm_m2": 25.6}, "structure": {"cell": {"a": 4.238, "b": 6.008, "c": 12.717}, "sites": [["Ru", "2a", 0, 0, 0], ["Rh", "2d", 0.5, 0, 0.5], ["Rh", "4i", 0, 0, 0.3334], ["Rh", "4j", 0.5, 0, 0.1697], ["Ga", "4h", 0, 0.2533, 0.5], ["Ga", "8l", 0, 0.2483, 0.1654]], "relaxed_in": "r²SCAN", "starting_structure": "a calculated one from the Alexandria database"}, "ground_state": {"method": "r²SCAN", "program": "dft", "energy_above_hull_meV_per_atom": 0, "magnetic_order": "none"}, "notes_on_the_results": {"notes": ["The plasma frequency is 4.59 eV along a, 4.18 along b and 4.07 along c, with a root mean square of 4.28. On their own k-mesh, these sums have 0.18 states per eV and atom at the Fermi level.", "The resistivity times λ is 20.3 × 10⁻¹⁶ Ω m² along a, 22.1 along b and 25.6 along c, with a harmonic mean of 22.5."]}, "run_times": {"this_property": ["r²SCAN single point with band energies, 8 runs (12 atoms, 243 k-points): from 12 s (bands at 93 k-points) to 27 s (bands at 727 k-points) on 16 vCPUs (AMD EPYC), summing to 2.4 min.", "BoltzTraP2, band interpolation and Boltzmann transport, 4 runs (12 atoms, 6 bands): from 10 s (210 irreducible k-points) to 18 s (1,455 irreducible k-points) on 4 vCPUs (AMD EPYC), summing to 52 s.", "Together these used 41 vCPU-minutes."]}}